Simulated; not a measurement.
{"formula": "Hg3MnTe4", "space_group": "P-43m", "property": "magnetocrystalline anisotropy and orbital moments", "method": {"name": "r²SCAN with spin–orbit coupling, in the projected form, by second variation", "program": "dft", "known_error": "On insulators with first-row d³ or high-spin d⁵ ions in our tests, it missed the measured anisotropy by up to 0.35 meV per magnetic atom. On eight of those in the DFT code, second variation missed by up to 0.13 meV, which was half of that crystal's measured value, and gave the wrong sign for one with a tiny anisotropy. r²SCAN has no unique form for spins that can tilt. On 60 random magnets with small cells, in the DFT code but with older PAW data and coarser k-meshes, the spin–orbit part in its multicollinear form, which we trust less, differed from the projected form's by a median of 21%, and had the other sign for 6. In the projected form, second variation came within 10% of self-consistent runs for 56 of the 58 of those that had both."}, "notes": ["These values belong to the calculated collinear order, which may well not be the real one, and another order would have others.", "With so heavy an element, second variation can be a third off a self-consistent result.", "The anisotropy is for 0 K, and includes the dipolar energy. We haven't tested the orbital moments against measurements.", "The remaining notes are on the crystal's structure and ground state.", "The ground state's band edges weren't searched for again with spin–orbit coupling, so its gap with that may be too wide. The ground state's two gaps alone don't show whether spin–orbit coupling has inverted the bands.", "Without a U, the gap in r²SCAN+rVV10 of a compound with moments on an open d shell can be several times too narrow.", "With spin–orbit coupling a gap in r²SCAN+rVV10 is usually too narrow, unless the bands are inverted, so it needn't be nearer the real one than the gap without.", "r²SCAN+rVV10 can choose the wrong magnetic order, or give one to a crystal that really has none."], "structure": {"cell": {"a": 6.463}, "sites": [["Hg", "3c", 0, 0.5, 0.5], ["Mn", "1a", 0, 0, 0], ["Te", "4e", 0.2432, 0.2432, 0.2432]], "relaxed_in": "r²SCAN+rVV10", "starting_structure": "a calculated one, made by putting other elements into a structure from the Materials Project or the Crystallography Open Database and relaxing it with the learned potential PET-OMat"}, "values": {"anisotropy_constant_MJ_per_m3": 0.061, "anisotropy_energy_meV_per_magnetic_atom": 0.1, "easy_axis": "c", "direction_is_clear_of_the_known_error": false, "orbital_moments_μB": {"spins along c": {"Mn": 0.023}, "spins along a": {"Mn": 0.022}}}, "ground_state": {"method": "r²SCAN+rVV10", "program": "dft", "energy_above_hull_meV_per_atom": 13, "magnetic_order": "antiferromagnetic"}, "notes_on_the_results": {"notes": ["In the calculated order, spins are opposed in 1/3 of the Mn–Mn pairs at 6.46 Å and in 2/3 at 9.14 Å. The real crystal's pattern can be another.", "Spin–orbit coupling is added to the collinear state by second variation. In r²SCAN the spin moments within atomic spheres are Mn ±4.35 μB. Without spin–orbit coupling, and on a rough k-mesh, the gap is about 0.4 eV.", "The easy axis comes out as c. Spins at right angles to it, along a, cost 0.102 meV per magnetic atom more, so K = 0.061 MJ/m³, to within about 0.016 from the k-points and their smearing. In our tests on insulators semilocal functionals have missed by as much as this K, so which direction is easiest is in some doubt. The order has less symmetry than the crystal, and this is for the domain whose spins are reversed by the shortest step along c and kept by that along a.", "In meV per magnetic atom, the energy along a less that along c is made of +0.134 from spin–orbit coupling in second variation and −0.032 from the dipolar fields between the atoms (without a sample's shape). Half the change in each element's spin–orbit energy is Hg +0.059, Mn +0.000, Te +0.054. That splits what two elements cause together equally between them, and would add up to the first part if second order were exact.", "Orbital moments are means over a site's atoms, projected on orthogonalised (Löwdin) atomic orbitals, in second variation, and positive where parallel to the atom's spin.", "The dipolar part is summed over the spin density of the run without spin–orbit coupling. It leaves out each atom's field on itself, taking an atom to be all the points that lie nearest to it.", "In its projected form, r²SCAN sees the spin density only along the direction that is being tested, so a tilt of the spins away from that direction has no exchange field.", "The finest k-mesh has 600 points, with a smearing of 0.05 eV. The directions are compared by their free energies at that smearing. The PAW data and the cutoff, of 528 eV, are the defaults of the DFT code."]}, "run_times": {"this_property": ["r²SCAN single point (16 atoms, 75 k-points, spin-polarised): 21 s on 8 vCPUs (Intel Xeon).", "NumPy and SciPy, dipolar sum over the spin density: 6 s on 8 vCPUs (Intel Xeon).", "r²SCAN single point with force-theorem magnetic anisotropy, continued from the converged state (16 atoms, 75 k-points, 600-point k-mesh for the non-self-consistent bands, spin-polarised): 6.6 min on 8 vCPUs (Intel Xeon).", "Together these used 57 vCPU-minutes."]}}